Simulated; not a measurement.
{"formula": "Sc2NiCu", "space_group": "Fm-3m", "property": "relaxed structure and formation energy", "method": {"name": "r²SCAN", "program": "dft", "known_error": "On alloys and other crystals with few anions or none in our tests, it missed measured formation enthalpies by 0.05 eV per atom and volumes by 1.5% on average. Its competing phases and elements may have used any of our builds. Put on one zero, their energies agreed within 0.13 meV per atom in nine of ten, but about one magnetic run in fifty ended in another state."}, "notes": ["A learned potential took the relaxation's first steps, and DFT finished it. No distortion of lower symmetry was looked for, except any that an order of spins or orbitals brings, so the crystal may be unstable against one.", "The hull is built from a list of measured and predicted phases of these elements, in the same method. Most of those were relaxed by a learned potential and then loosely by DFT, which in a few left the potential's cell as it was.", "In our tests the cohesive energies of 22 transition metals missed by 0.4 eV per atom on average, and a compound carries its elements' errors in proportion.", "The states at the Fermi level are averaged over about 0.1 eV.", "The formation energy is relative to hcp Sc (ferromagnetic in r²SCAN, unlike the real metal; the moments lower that metal by about 40 meV per Sc atom), ferromagnetic fcc Ni and fcc Cu.", "Our list of phases has no other structure of this formula, so none was compared.", "The relaxed crystal is itself among the listed phases, one from the Materials Project."], "structure": {"cell": {"a": 6.381}, "sites": [["Sc", "8c", 0.25, 0.25, 0.25], ["Ni", "4a", 0, 0, 0], ["Cu", "4b", 0.5, 0.5, 0.5]], "relaxed_in": "r²SCAN", "before_relaxation": {"source": "a calculated one from the Alexandria database", "space_group": "Fm-3m", "cell": {"a": 6.422}, "sites": [["Sc", "8c", 0.25, 0.25, 0.25], ["Ni", "4a", 0, 0, 0], ["Cu", "4b", 0.5, 0.5, 0.5]]}}, "values": {"formation_energy_eV_per_atom": -0.364, "energy_above_hull_meV_per_atom": 5, "cohesive_energy_eV_per_atom": 4.51, "band_gap_eV": 0.0, "states_at_fermi_level_per_eV_per_atom": 0.69, "unenhanced_sommerfeld_coefficient_mJ_per_K2_per_mol_of_atoms": 1.62, "density_g_per_cm3": 5.42, "volume_Å3_per_atom": 16.24, "magnetic_order": "none", "dimensions_of_bonding": 3, "is_polar": false, "nearest_neighbours_Å": {"Sc–Cu": 2.76, "Sc–Ni": 2.76}, "neighbours": {"Sc": "4 Cu at 2.76 Å, 4 Ni at 2.76 Å and 6 Sc at 3.19 Å", "Ni": "8 Sc at 2.76 Å and 6 Cu at 3.19 Å", "Cu": "8 Sc at 2.76 Å and 6 Ni at 3.19 Å"}, "lowest_mixture_of_other_formulas": [{"formula": "Sc3Ni2Cu", "space_group": "P4/mmm", "share_of_atoms": 0.75, "formation_energy_eV_per_atom": -0.402, "structure_is_from": "Alexandria"}, {"formula": "ScCu", "space_group": "Pm-3m", "share_of_atoms": 0.25, "formation_energy_eV_per_atom": -0.27, "structure_is_from": "the Materials Project"}], "energy_above_that_mixture_meV_per_atom": 5}, "notes_on_the_results": {"notes": ["No lower state came from starting with parallel or opposed spins."]}, "run_times": {"relaxation_and_ground_state": ["The learned potential PET-OMat, first guess at the structure, which DFT may not use (4 atoms): 11 s on 4 vCPUs (Intel Xeon).", "r²SCAN single point, 7 runs: from 5 s (4 atoms, 8×8×8 k-mesh, light settings) to 12 s (8 atoms, 256 k-points, spin-polarised, light settings) on 4 vCPUs (AMD EPYC), summing to 50 s.", "r²SCAN relaxation, 2 runs (4 atoms): 6 s (8×8×8 k-mesh, 2 steps) and 13 s (15×15×15 k-mesh, 4 steps) on 4 vCPUs (AMD EPYC).", "r²SCAN single point with band energies (4 atoms, 9×9×9 k-mesh, bands at 132 k-points): 7 s on 4 vCPUs (AMD EPYC).", "Together these used 5.8 vCPU-minutes."]}}